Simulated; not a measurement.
{"formula": "Lu5In3O", "space_group": "I4/mcm", "property": "electric field gradients and quadrupole couplings", "method": {"name": "r²SCAN", "program": "dft", "known_error": "In our tests on 74 crystals, 83 quadrupole couplings of various elements lay typically 10% from the measured ones, and within 25% four times in five, though small ones can be far off."}, "notes": ["The gradients are for atoms at rest. Vzz is the tensor's principal value of largest size. A coupling is the size of eQVzz/h, for the isotope's tabulated quadrupole moment Q (Stone, IAEA, INDC(NDS)-0833, 2021). A site's number counts its element's sites in the structure's order.", "Spin–orbit coupling is left out, which can move the gradients at and beside Lu and In. In our tests it moved some heavy elements' by next to nothing, and Bi's in Bi₂Se₃ by over half."], "caution": "Some of these results are doubtful; see the notes after them.", "structure": {"cell": {"a": 7.838, "c": 14.083}, "sites": [["Lu", "4c", 0, 0, 0], ["Lu", "16l", 0.1543, 0.6543, 0.1534], ["In", "4a", 0, 0, 0.25], ["In", "8h", 0.3662, 0.8662, 0], ["O", "4b", 0, 0.5, 0.25]], "relaxed_in": "r²SCAN", "starting_structure": "a guess, made by putting other elements into another crystal's structure, and relaxing or resizing it with learned potentials"}, "values": {"sites": {"Lu1": {"Vzz_1e21_V_per_m2": 19.4, "asymmetry": 0.0, "isotope": "175Lu", "quadrupole_coupling_size_MHz": 1635, "highest_NQR_line_MHz": 350}, "Lu2": {"Vzz_1e21_V_per_m2": -15.3, "asymmetry": 0.05, "isotope": "175Lu", "quadrupole_coupling_size_MHz": 1292, "highest_NQR_line_MHz": 277}, "In1": {"Vzz_1e21_V_per_m2": 4.25, "asymmetry": 0.0, "Vzz_axis": "along c (towards a neighbouring Lu)", "isotope": "115In", "quadrupole_coupling_size_MHz": 79.3, "highest_NQR_line_MHz": 13.2}, "In2": {"Vzz_1e21_V_per_m2": 14.0, "asymmetry": 0.16, "Vzz_axis": "at right angles to c (towards a neighbouring In)", "isotope": "115In", "quadrupole_coupling_size_MHz": 262, "highest_NQR_line_MHz": 43.6}, "O": {"Vzz_1e21_V_per_m2": 0.4, "asymmetry": 0.0, "isotope": "17O", "quadrupole_coupling_size_MHz": 0.25, "highest_NQR_line_MHz": 0.075}}}, "ground_state": {"method": "r²SCAN", "program": "dft", "energy_above_hull_meV_per_atom": 0, "magnetic_order": "none"}, "notes_on_the_results": {"notes": ["By Löwdin's projections, In1's p orbital along the axis of Vzz holds 0.92 electrons, and the two across it 0.98 each on average; In2's p orbital along the axis of Vzz holds 0.74 electrons, and the two across it 0.98 each on average. These counts move charge from anions to cations, so they compare only between sites with like neighbours, and to about 0.03 electron. In our tests such counts followed large changes of a gradient, but not always those of about 10%.", "At Lu1, Lu2 and O, a coarser mesh of k-points may change the gradient by up to a quarter, or by 0.04 × 10²¹ V/m² where it is small."]}, "run_times": {"this_property": ["r²SCAN single point with electric field gradients, 2 runs (18 atoms): 27 s (200 k-points) and 37 s (432 k-points) on 16 vCPUs (AMD EPYC).", "r²SCAN single point (18 atoms, 200 k-points): 30 s on 16 vCPUs (AMD EPYC).", "Together these used 25 vCPU-minutes."]}}